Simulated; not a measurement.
{"formula": "Eu2W3O12", "space_group": "C2/c", "property": "an insulator's onset of absorption, refractive index and limiting solar efficiency", "method": {"name": "an absorption spectrum, starting from the crystal as relaxed in r²SCAN", "program": "dft", "settings": {"gap": "own", "wavelength": 589, "thickness": 500}, "run_in": "r²SCAN", "by_quantity": ["optical gap: r²SCAN with independent particles and r²SCAN's gap, where absorption reaches 1 per μm", "birefringence: r²SCAN with independent particles and r²SCAN's gap, at long wavelengths; in size", "electronic permittivity: r²SCAN with independent particles and r²SCAN's gap; a mean over directions", "refractive index: r²SCAN with independent particles and r²SCAN's gap, at long wavelengths; a mean over directions"], "in_general": "Direct transitions are summed as independent particles, usually on r²SCAN's bands, and all are moved by one shift, to the chosen method's least direct gap. Excitons, local fields, phonons and spin–orbit coupling are left out. Abbe numbers are typically a quarter too high, and absorption near the edge is often only half the measured. The DFT code gives the shifted dielectric function and the gap's transitions, from few k-points, since it interpolates by k·p theory. Our own scripts work out the absorption, indices, Kane energy and a film's limiting efficiency under NREL's ASTM G173 spectrum.", "caveats": ["In a magnet one shift for all transitions is crude, and those within an ion's own shell, which colour many such crystals, are missing. If p, d or f levels of W form a band edge, spin–orbit coupling mixes them, which can brighten a weak or forbidden transition, though not one that parity forbids. r²SCAN misplaces the f levels of Eu, so the transitions from or to them are unreliable."]}, "notes": ["In a magnet one shift for all transitions is crude, and those within an ion's own shell, which colour many such crystals, are missing. If p, d or f levels of W form a band edge, spin–orbit coupling mixes them, which can brighten a weak or forbidden transition, though not one that parity forbids. r²SCAN misplaces the f levels of Eu, so the transitions from or to them are unreliable."], "values": {"photon_energy_at_which_absorption_reaches_1_per_μm_in_eV": 0.67, "height_of_the_onset_of_absorption_above_the_band_gap_in_eV": 0.04, "Kane_energy_of_the_transition_across_the_least_direct_gap_in_eV": 0.01, "spread_of_the_onset_of_absorption_between_polarisations_in_eV": 0.07, "absorption_coefficient_at_589_nm_in_per_μm": 1.45, "limiting_solar_efficiency_of_a_film_500_nm_thick_in_%": 17.0, "refractive_index_at_589_nm": 2.15, "refractive_index_at_589_nm_if_that_lies_below_the_direct_gap": null, "long-wave_refractive_index_by_independent_particles": 2.29, "electronic_permittivity_by_independent_particles": 5.26, "birefringence_at_589_nm": 0.072, "birefringence_at_589_nm_if_that_lies_below_the_direct_gap": null, "long-wave_birefringence_by_independent_particles": 0.143, "Abbe_number": null}, "structure": {"cell": {"a": 7.678, "b": 11.409, "c": 11.497, "beta": 109.32}, "sites": [["Eu", "8f", 0.1642, 0.1234, 0.0926], ["W", "4e", 0, 0.8678, 0.25], ["W", "8f", 0.1458, 0.3925, 0.5543], ["O", "8f", 0.0554, 0.2833, 0.444], ["O", "8f", 0.0568, 0.4643, 0.9203], ["O", "8f", 0.1257, 0.2107, 0.8896], ["O", "8f", 0.1375, 0.0453, 0.4559], ["O", "8f", 0.1673, 0.0425, 0.7207], ["O", "8f", 0.2261, 0.3182, 0.6986]], "relaxed_in": "r²SCAN", "starting_structure": "a measured one from the Crystallography Open Database"}, "notes_on_the_results": {"notes": ["Optical spectrum by independent particles, in the DFT code with r²SCAN, without excitons, local fields, phonons or spin–orbit coupling. The least direct gap is the same as in r²SCAN, 0.64 eV. That is also its band gap, to within 0.02 eV.", "The transition across r²SCAN's least direct gap, at a point near k = (0.5, 0, −0.31), is weak: its Kane energy 2|p|²/m is 0.01 eV, as a mean over polarisations. That is summed over the 2 transitions within about 0.03 eV of the lowest. No transition at that point up to 3.0 eV higher has a mean Kane energy of 1 eV.", "Averaged over polarisations, absorption reaches 1 per μm (10⁴ cm⁻¹) at 0.67 eV, which is 0.04 eV above the band gap of 0.63 eV, and 10 per μm at 4.54 eV. At 589 nm (2.10 eV) it is 1.5 per μm.", "The polarisations' onsets lie close together: their spread, from where one reaches 1 per μm to where all do, is 0.07 eV.", "Up to 8 eV, the mean ε₂ has peaks of 1.5 at 0.8 eV and 5.3 at 5.5 eV.", "With the ions held, the mean permittivity is 5.26 in the static limit, for a long-wave index of 2.29 and a birefringence of 0.143. At 589 nm the mean refractive index is 2.15 (2.12 along b, 2.13 at 14° from a and 2.19 at 33° from c), with a birefringence of 0.072. That photon's energy lies above the direct gap, so the index there is the real part of a complex one, and can change fast with the wavelength. The mean index rises by 0.0840 from 656 to 486 nm, for an Abbe number of 13.7, which doesn't count, since the crystal absorbs at or near those wavelengths.", "Sunlight (AM1.5G) offers 61.3 mA/cm² above the band gap of 0.63 eV, of which a film 500 nm thick on a mirror, with no reflection at its front, absorbs 51.9. With only the radiative loss of a perfect absorber with that gap, the film's efficiency would be 17.0%."]}, "run_times": {"this_calculation": ["r²SCAN single point with independent-particle optics, 2 runs (34 atoms, 96 k-points, spin-polarised): 2.8 min (1 k-point for the optics, 122 empty bands) and 31 min (180 empty bands) on 16 vCPUs."]}}